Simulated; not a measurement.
{"material": "amorphous SiO₂/largely crystalline HfO₂ with an oxide layer of 50% Mg and 50% Sc, at 10.9×10¹⁴ cations/cm²", "family": "thinner and thicker dipole layers between amorphous silica and largely crystalline hafnia", "design": {"dopant": "Sc", "codopant": "Mg", "share": 50, "cations": 12}, "added_cations_1e14_per_cm2": {"Mg": 5.44, "Sc": 5.44}, "method": "Learned potentials made this structure. NEP89 quenched the two films, and PET-MAD relaxed them, and then, with every mass set to 25 u, melted the middle of the stack at 5000 K, held it at 3200 K for 4.5 ps, cooled it to 1400 K in 9 ps and then to 100 K, and relaxed it. r²SCAN at 500 eV (PAW, Γ point, dipole correction) then relaxed it for up to 12 steps, towards 0.12 eV/Å. Atoms tagged 0 stayed where the potentials put them, and those tagged 2 moved as one body. The undoped stacks' and crystalline oxides' values were calculated beforehand in the DFT code, with the same PAW files. A threshold shift is the vacuum step of a blank, which is the same stack with a layer of HfO₂, less this stack's. The blank's layer has as many cations as this one. What HSE06 adds to the blank is taken from a blank with eight. No cell was tested for whether bonds still join the silica to the hafnia.", "check_against_measurements": "At this dose the method failed its check. With La, Al and Y, mean shifts from the blank were 0.37 V off, where predicting no shift gives 0.29, though the three came out in the measured order. From the stack with no layer, which wasn't the check's zero, they were 0.20 V off. The measured values were interpolated or scaled from other doses, and the other elements and quantities are unchecked at this one. Measured with Mg alone, in other stacks: −0.2 V (Ritzenthaler et al., ICICDT 2015) and −0.5 V (Sato et al., VLSI Symposium 2008), both at unknown doses. Measured with Sc alone, in other stacks: −0.05 V for a whole film of its oxide, with fixed charge taken out (Adachi et al., ECS Transactions 11(4), 157, 2007).", "limits": "There is no silicon channel, gate metal or fixed charge, and the layer was put at the interface by hand. The potentials have no explicit long-range electrostatics. PET-MAD's energies favour large dipoles more than r²SCAN's do, so it probably exaggerates differences between layers. The slab's free faces can set its gap. The melt's height is fixed by an assumed volume for each oxide, which the added thickness mostly repeats.", "note": "This is one small glass. Its step scatters from glass to glass by 0.6 to 1.2 V, depending on the layer, so only the mean of many is a prediction. A state's shares are as the DFT code divides it among the atoms, and another division would give other shares.", "zero_of_the_shifts": "The blank only adds HfO₂ to HfO₂, which should shift nothing, yet its vacuum step lies 0.41 ± 0.05 V from that of the stack with no layer, for an unknown cause. So the zero of these shifts is unsure by about that much, and those from the blank were mostly more negative than the measured ones.", "threshold_shift_of_all_cells_V": {"mean": -0.558, "standard_error": 0.078, "cells": 127, "mean_from_the_stack_with_no_layer": -0.146}, "r2SCAN": {"vacuum_step_hafnia_less_silica_eV": -1.829, "slab_gap_eV": 3.96, "highest_filled_state_shares": {"O": 0.94, "Si": 0.04, "Hf": 0.0, "Sc": 0.0, "Mg": 0.02}, "lowest_empty_state_shares": {"O": 0.23, "Si": 0.01, "Hf": 0.07, "Sc": 0.68, "Mg": 0.0}, "threshold_shift_V": 0.732, "largest_force_left_eV_per_angstrom": 0.043, "dopants": {"Mg": {"effective_coordination_number": 4.2, "oxygen_bond_angstrom": 2.026, "share_of_its_oxygens_on_Si": 0.6, "share_of_its_oxygens_on_Hf": 0.4}, "Sc": {"effective_coordination_number": 5.05, "oxygen_bond_angstrom": 2.08, "share_of_its_oxygens_on_Si": 0.59, "share_of_its_oxygens_on_Hf": 0.59}}, "Si_O_Si_bridges": 37, "oxygens_on_one_Si": 23, "O_O_bonds": 0}, "structure_from_the_learned_potentials": {"cell_angstrom": [10.5, 10.5, 30.0], "elements": "O O Si O Si Si Si O O O O Si O O O O O O O Si O Si O Si O Si Si O O Si O Si O O O O O Si O O Si O Si Si O O Si O O O O Si Si O O O Si O Si O O O O O O O O Si O Si Si O O O O O Hf O O Hf Hf Hf O O Hf O O O O O Hf O O Hf Hf Hf Hf O O O O O Hf O Hf O O O Hf O O O O O O O Hf Hf Hf Hf Hf O Hf Hf O O O O O O Hf O O Hf O O O Hf O O Hf O O O Sc Sc Sc O O O Mg O Sc O Mg O O O O Sc O Mg Mg O Sc O Mg O Mg O O", "tags": "101011100100100101101010100100100100001110111010000001001110011101100010112121111111211222211212121111211221211222221111112121111111211112211111111111111111111111111111111", "positions_angstrom": [[10.389, 9.532, 12.181], [4.858, 1.587, 7.846], [4.92, 6.759, 9.713], [4.294, 5.002, 6.924], [9.212, 1.935, 14.819], [2.138, 9.428, 15.477], [7.981, 7.522, 16.374], [9.667, 4.363, 6.329], [8.791, 8.791, 8.472], [9.859, 1.604, 16.347], [9.619, 6.216, 7.992], [8.195, 3.984, 6.95], [4.107, 5.598, 10.489], [8.882, 0.385, 5.378], [7.023, 5.058, 6.593], [9.289, 2.56, 13.17], [2.601, 3.229, 6.113], [8.243, 8.259, 11.375], [10.249, 3.958, 10.526], [2.325, 1.642, 6.214], [1.17, 3.993, 13.614], [7.65, 1.052, 6.223], [4.57, 6.448, 12.942], [9.894, 7.629, 8.728], [7.174, 6.377, 12.587], [5.708, 5.776, 7.181], [1.197, 8.036, 6.453], [9.841, 6.264, 12.549], [0.794, 8.129, 8.05], [0.125, 5.529, 6.898], [5.546, 7.711, 10.896], [8.999, 10.402, 8.478], [2.305, 1.253, 7.817], [9.093, 3.641, 15.312], [0.942, 1.291, 5.471], [7.701, 0.554, 7.775], [5.988, 5.991, 8.769], [3.509, 1.893, 8.724], [7.852, 0.021, 12.423], [4.023, 6.244, 17.08], [2.764, 4.03, 14.057], [0.524, 9.231, 5.6], [5.89, 7.366, 12.474], [0.734, 0.078, 13.178], [0.927, 6.862, 14.7], [8.339, 3.732, 8.546], [3.492, 5.662, 11.961], [3.242, 3.494, 8.733], [4.696, 9.592, 7.29], [5.389, 7.23, 6.52], [7.774, 2.646, 6.17], [4.857, 0.524, 6.588], [4.173, 8.086, 7.197], [8.301, 5.627, 10.434], [3.883, 7.493, 8.691], [3.593, 0.827, 5.605], [8.606, 4.058, 10.108], [1.381, 6.771, 18.191], [8.515, 6.665, 11.665], [1.544, 5.079, 7.558], [6.196, 0.616, 5.69], [10.181, 0.588, 14.259], [3.244, 5.352, 14.842], [10.281, 7.363, 10.248], [0.556, 6.672, 5.832], [9.13, 0.147, 10.106], [3.398, 4.104, 12.476], [10.387, 0.167, 5.958], [2.803, 8.039, 6.336], [2.924, 4.26, 7.328], [8.883, 9.741, 11.465], [10.269, 0.291, 7.568], [4.856, 2.737, 21.196], [8.264, 1.096, 21.81], [5.896, 4.53, 22.799], [6.557, 4.528, 18.059], [1.621, 6.276, 23.776], [4.492, 4.695, 19.551], [9.781, 6.012, 19.925], [1.305, 6.446, 20.087], [7.575, 4.715, 16.233], [5.232, 2.09, 15.185], [8.446, 7.65, 17.899], [8.273, 7.908, 21.823], [9.306, 1.027, 23.553], [5.697, 0.171, 15.853], [9.936, 9.803, 18.922], [5.894, 1.029, 22.806], [8.092, 2.777, 23.9], [2.951, 8.028, 23.737], [6.784, 6.282, 22.18], [7.912, 9.07, 15.898], [5.612, 8.295, 18.403], [1.621, 9.773, 23.779], [3.873, 8.009, 21.977], [6.784, 2.778, 22.181], [1.317, 2.608, 20.127], [8.09, 6.272, 23.896], [7.139, 6.274, 20.036], [2.464, 9.825, 18.374], [0.945, 4.737, 16.215], [9.838, 2.927, 19.419], [9.308, 4.528, 23.541], [1.794, 9.491, 13.797], [6.436, 10.05, 17.589], [2.947, 1.025, 23.727], [10.37, 2.77, 22.837], [2.063, 6.389, 11.921], [6.784, 9.779, 22.184], [8.286, 4.482, 21.764], [0.285, 0.907, 20.632], [8.09, 9.773, 23.906], [10.369, 6.275, 22.84], [10.368, 9.773, 22.849], [5.894, 8.029, 22.808], [0.581, 4.523, 24.613], [3.795, 4.571, 21.694], [3.857, 1.03, 21.903], [3.132, 1.124, 17.715], [8.372, 4.567, 19.604], [5.411, 6.212, 18.524], [6.508, 6.673, 16.373], [9.306, 8.028, 23.549], [8.908, 7.998, 19.832], [2.949, 4.529, 23.725], [2.881, 1.211, 19.998], [1.641, 2.44, 18.102], [2.423, 6.323, 21.951], [8.984, 4.595, 17.689], [0.795, 9.084, 16.246], [1.996, 6.448, 16.395], [4.84, 9.758, 21.228], [0.581, 1.028, 24.622], [8.834, 0.953, 19.801], [5.013, 0.495, 18.602], [3.355, 2.641, 14.548], [1.933, 4.521, 20.295], [1.62, 2.774, 23.774], [0.58, 8.022, 24.621], [7.605, 9.715, 20.23], [1.336, 9.765, 20.008], [0.289, 8.166, 20.642], [2.38, 9.847, 21.908], [2.435, 2.714, 21.948], [4.682, 6.879, 15.179], [10.449, 3.311, 17.219], [10.292, 5.314, 14.56], [7.926, 0.746, 17.991], [7.636, 1.449, 14.68], [7.221, 2.756, 20.058], [0.901, 7.694, 12.956], [2.825, 0.335, 15.894], [0.353, 2.885, 12.141], [2.918, 8.011, 20.144], [4.183, 9.278, 19.293], [4.571, 2.508, 17.157], [3.202, 8.162, 15.528], [3.597, 1.47, 10.251], [7.737, 3.057, 10.991], [5.403, 2.996, 19.013], [5.887, 8.38, 13.722], [6.942, 9.992, 14.336], [0.545, 5.76, 10.844], [8.723, 6.363, 15.492], [7.326, 1.967, 12.566], [5.406, 1.669, 13.134], [3.7, 1.862, 12.1], [1.517, 1.258, 12.383], [9.784, 10.14, 16.881], [6.188, 3.824, 15.172], [4.839, 6.336, 21.383]]}, "structure_after_r2SCAN": {"cell_angstrom": [10.5, 10.5, 30.0], "elements": "O O Si O Si Si Si O O O O Si O O O O O O O Si O Si O Si O Si Si O O Si O Si O O O O O Si O O Si O Si Si O O Si O O O O Si Si O O O Si O Si O O O O O O O O Si O Si Si O O O O O Hf O O Hf Hf Hf O O Hf O O O O O Hf O O Hf Hf Hf Hf O O O O O Hf O Hf O O O Hf O O O O O O O Hf Hf Hf Hf Hf O Hf Hf O O O O O O Hf O O Hf O O O Hf O O Hf O O O Sc Sc Sc O O O Mg O Sc O Mg O O O O Sc O Mg Mg O Sc O Mg O Mg O O", "tags": "101011100100100101101010100100100100001110111010000001001110011101100010112121111111211222211212121111211221211222221111112121111111211112211111111111111111111111111111111", "positions_angstrom": [[10.064, 9.514, 12.223], [4.858, 1.587, 7.846], [4.852, 6.699, 9.705], [4.294, 5.002, 6.924], [8.744, 2.009, 14.645], [1.649, 9.424, 15.447], [7.457, 7.474, 16.265], [9.667, 4.363, 6.329], [8.791, 8.791, 8.472], [9.394, 1.514, 16.119], [9.619, 6.216, 7.992], [8.195, 3.984, 6.95], [3.975, 5.563, 10.459], [8.882, 0.385, 5.378], [7.023, 5.058, 6.593], [8.638, 2.82, 13.085], [2.601, 3.229, 6.113], [8.047, 8.234, 11.231], [9.902, 3.846, 10.661], [2.325, 1.642, 6.214], [0.729, 3.995, 13.448], [7.65, 1.052, 6.223], [4.312, 6.338, 12.931], [9.894, 7.629, 8.728], [6.93, 6.452, 12.651], [5.708, 5.776, 7.181], [1.197, 8.036, 6.453], [9.543, 6.284, 12.532], [0.794, 8.129, 8.05], [0.125, 5.529, 6.898], [5.36, 7.672, 10.921], [8.999, 10.402, 8.478], [2.305, 1.253, 7.817], [8.596, 3.628, 15.29], [0.942, 1.291, 5.471], [7.701, 0.554, 7.775], [5.988, 5.991, 8.769], [3.509, 1.893, 8.724], [7.511, 0.011, 12.254], [3.519, 6.129, 16.995], [2.31, 4.008, 13.908], [0.524, 9.231, 5.6], [5.579, 7.337, 12.505], [0.539, 0.097, 13.014], [0.465, 6.824, 14.686], [8.339, 3.732, 8.546], [3.247, 5.604, 11.885], [3.242, 3.494, 8.733], [4.696, 9.592, 7.29], [5.389, 7.23, 6.52], [7.774, 2.646, 6.17], [4.857, 0.524, 6.588], [4.173, 8.086, 7.197], [8.05, 5.594, 10.465], [3.883, 7.493, 8.691], [3.593, 0.827, 5.605], [8.314, 4.007, 10.133], [0.787, 6.683, 18.085], [8.221, 6.671, 11.655], [1.544, 5.079, 7.558], [6.196, 0.616, 5.69], [10.049, 1.092, 13.808], [2.77, 5.321, 14.72], [10.23, 7.33, 10.25], [0.556, 6.672, 5.832], [9.05, 0.171, 10.104], [3.066, 4.05, 12.392], [10.387, 0.167, 5.958], [2.803, 8.039, 6.336], [2.924, 4.26, 7.328], [8.62, 9.733, 11.396], [10.269, 0.291, 7.568], [4.195, 2.666, 21.104], [7.591, 1.008, 21.717], [5.226, 4.461, 22.7], [5.972, 4.506, 18.004], [0.951, 6.207, 23.677], [3.852, 4.611, 19.47], [9.148, 5.946, 19.831], [0.667, 6.373, 19.982], [7.028, 4.683, 16.167], [4.626, 1.988, 15.145], [7.79, 7.559, 17.834], [7.6, 7.871, 21.726], [8.636, 0.959, 23.455], [5.246, 0.141, 15.836], [9.306, 9.723, 18.838], [5.224, 0.96, 22.707], [7.422, 2.708, 23.801], [2.281, 7.959, 23.638], [6.114, 6.213, 22.082], [7.449, 9.032, 15.83], [4.984, 8.213, 18.32], [0.951, 9.704, 23.68], [3.206, 7.945, 21.881], [6.115, 2.71, 22.082], [0.66, 2.538, 20.049], [7.42, 6.203, 23.797], [6.512, 6.216, 19.978], [1.84, 9.762, 18.269], [0.448, 4.611, 16.111], [9.19, 2.859, 19.395], [8.638, 4.459, 23.442], [1.488, 9.497, 13.748], [5.881, 9.987, 17.592], [2.277, 0.957, 23.628], [9.7, 2.701, 22.738], [1.828, 6.341, 11.897], [6.115, 9.711, 22.085], [7.621, 4.416, 21.674], [-0.353, 0.822, 20.562], [7.42, 9.705, 23.808], [9.699, 6.206, 22.741], [9.698, 9.705, 22.75], [5.224, 7.961, 22.709], [-0.089, 4.454, 24.515], [3.133, 4.498, 21.604], [3.196, 0.957, 21.812], [2.524, 1.085, 17.681], [7.748, 4.497, 19.512], [4.803, 6.14, 18.524], [5.987, 6.638, 16.183], [8.636, 7.959, 23.45], [8.275, 7.932, 19.749], [2.279, 4.461, 23.627], [2.231, 1.132, 19.917], [0.992, 2.359, 18.043], [1.771, 6.256, 21.859], [8.408, 4.5, 17.622], [0.195, 9.27, 16.036], [1.515, 6.29, 16.331], [4.183, 9.69, 21.13], [-0.089, 0.959, 24.524], [8.218, 0.899, 19.731], [4.42, 0.43, 18.539], [2.81, 2.605, 14.462], [1.291, 4.448, 20.205], [0.95, 2.706, 23.675], [-0.09, 7.953, 24.522], [6.927, 9.659, 20.087], [0.696, 9.685, 19.896], [-0.345, 8.089, 20.56], [1.722, 9.765, 21.814], [1.778, 2.644, 21.862], [4.167, 6.869, 15.122], [9.872, 3.232, 17.083], [9.802, 5.284, 14.455], [7.373, 0.732, 17.895], [7.286, 1.307, 14.505], [6.584, 2.686, 19.982], [0.588, 7.653, 12.899], [2.423, 0.3, 15.851], [-0.125, 2.66, 12.214], [2.274, 7.939, 20.035], [3.546, 9.197, 19.173], [3.943, 2.467, 17.119], [2.65, 8.114, 15.582], [3.618, 1.406, 10.215], [7.273, 3.032, 10.845], [4.798, 2.942, 18.919], [5.441, 8.385, 13.708], [6.47, 10.0, 14.288], [0.249, 5.641, 10.914], [8.256, 6.312, 15.45], [6.851, 1.926, 12.433], [4.96, 1.545, 13.148], [3.334, 1.784, 12.015], [1.351, 1.168, 12.113], [9.15, 10.136, 16.786], [5.714, 3.629, 15.188], [4.183, 6.275, 21.251]]}, "run_times": ["melt and quench of 2 cells with the learned potential PET-MAD, 64 runs (171 atoms): 2,186 to 6,576 s each on 4 vCPUs (AMD EPYC, Intel Xeon).", "r²SCAN relaxation, 127 runs (171 atoms): 106 to 808 s each on 16 vCPUs (AMD EPYC, Intel Xeon).", "HSE06 single point, 4 runs (171 atoms): 643 to 748 s each on 16 vCPUs (AMD EPYC)."]}